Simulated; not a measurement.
{"formula": "Ca8Sb4H2O", "space_group": "I4/mmm", "property": "lattice thermal conductivity", "of": {"temperature_K": 300}, "method": {"name": "harmonic phonons by finite displacements in r²SCAN", "program": "Our DFT code for the forces and phonopy 4.13 for the interpolation, with our own scripts for the force constants and sums", "known_error": "In our tests of r²SCAN, 11 of 136 crystals with a measured structure had an imaginary mode, and in 7 crystals whose lowest mode was at 20i to 73i cm⁻¹, VASP's lay within 9 cm⁻¹ of it."}, "notes": ["Wavevectors q are in the reciprocal axes of the conventional cell.", "The values leave out spin–orbit coupling.", "The remaining notes are on the crystal's structure and ground state.", "With spin–orbit coupling a gap in r²SCAN is usually too narrow, so it needn't be nearer the real one than the gap without."], "caution": "The crystal's structure or ground state is in some doubt; see the notes after the results.", "values": {"conductivity_W_per_m_K": null}, "structure": {"cell": {"a": 4.64, "c": 33.672}, "sites": [["Ca", "4c", 0, 0.5, 0], ["Ca", "4d", 0, 0.5, 0.25], ["Ca", "4e", 0, 0, 0.0818], ["Ca", "4e", 0, 0, 0.339], ["Sb", "4e", 0, 0, 0.1785], ["Sb", "4e", 0, 0, 0.4325], ["O", "2a", 0, 0, 0], ["H", "4e", 0, 0, 0.2716]], "relaxed_in": "r²SCAN", "starting_structure": "a calculated one, made by putting other elements into a structure from the Materials Project or the Crystallography Open Database and relaxing it with the learned potential PET-OMat"}, "ground_state": {"method": "r²SCAN", "program": "our DFT code", "energy_above_hull_meV_per_atom": 14, "magnetic_order": "none"}, "notes_on_the_results": {"notes": ["No conductivity was calculated, since the Boltzmann equation needs every phonon to be real.", "There are imaginary modes at 1 of the 4 wavevectors that were calculated. The lowest calculated mode is 63i cm⁻¹ at q = (1/2, 0, 1/2). It has 42% of its kinetic energy on O, 37% on Ca and 21% on Sb, and moves the atoms mostly along c. O moves furthest. So the crystal would distort at 0 K, unless zero-point motion prevents it. Heat can make such a structure stable, which harmonic phonons can't show.", "The remaining notes are on the crystal's structure and ground state.", "Without spin–orbit coupling, a narrow gap in r²SCAN of a compound of Sb, Te, Hg or Tl can be too wide as well as too narrow."]}, "run_times": {"this_property": ["Our DFT code, r²SCAN single point (15 atoms, 200 k-points): 30 s on 4 vCPUs (Intel Xeon).", "Our DFT code, r²SCAN single point, 47 runs: from 26 s (15 atoms, 200 k-points) to 2.6 min (30 atoms, 100 k-points) on 16 vCPUs (Intel Xeon), summing to 67 min.", "Our DFT code, r²SCAN DFPT permittivity and Born charges with their ground state (15 atoms, 81 k-points, 392-point k-mesh for the density and further k-points of its own for the field's response): 1.9 min on 16 vCPUs (Intel Xeon).", "phonopy, phonon spectrum and thermal properties from given force constants (15 atoms): 3 s on 4 vCPUs (AMD EPYC).", "phonopy, phonon density of states from given force constants (15 atoms): 2 s on 4 vCPUs (AMD EPYC).", "Together these used 18 vCPU-hours."]}}